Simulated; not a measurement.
{"series": "Wet etching by water, with 1 further water molecule: Si(OSiH₃)–OSiH₃, with OH or F on the centre", "what_changes": "the number of F groups on the centre", "about": "These values are gathered from the members' own records, and the series may have further members that aren't given here. A pair of members is compared in the methods that have both. The methods disagree on it if two put it in opposite orders, each by more than any stated margin, and it's otherwise too close to tell if one is within that margin. Signs are counted likewise. A percentage is null where the mean size is within the margin. Agreement between methods doesn't show that they're right.", "quantities": [{"quantity": "the free-energy barrier at 25 °C, in kJ/mol, as the largest rise from the separate reactants, their complex or an intermediate", "methods_and_checks": ["Each cluster is a free molecule, whose name gives the bond that breaks after a dash, or as atoms 1 and 2 of its SMILES, and one step's rate isn't a film's etch rate. The functionals' values are def2-TZVPD single points by PySCF 2.15.1, in SMD water unless another continuum is named, on B3LYP-D4's structures, which a learned potential proposed, and with B3LYP-D4's vibrations. Any CCSD(T) is Psi4 1.11's DLPNO, with MP2's correction to the basis limit and ωB97M-V's solvation. The separate reactants are the cluster alone, and the etchant with its waters, each at 1 mol/L but for water, which is pure. Every method's barrier is along the path whose top is the lowest found by ωB97M-V, though it may start from a minimum beside that path, and every method's highest free energy is on that same path, which needn't be the lowest by the other methods. These calculations missed their check against measurements. ωB97M-V's barriers are 13 kJ/mol (17%) off on average for molecules in water, and order 49 of 53 clearly different pairs rightly, but its differences are about as far off as the measured ones are large. Against films' etch rates it's 27 kJ/mol (30%) off for Si, Ge and their compounds, and 44 (54%) too low for metals' oxides. It orders only 24 of 35 clear pairs of films rightly, and wrongly makes nitride faster than silica in dilute HF, and Ge slower than Si in H₂O₂."], "members": [{"member": "Si(OSiH₃)(OH)₂–OSiH₃", "note": "Associative.", "ωB97M-V": 112.3, "PBE0-D3(BJ)": 108.9, "r²SCAN-D4": 100.4, "LC-ωPBE-D3(BJ)": 111.4, "CCSD(T)": 123.1, "ωB97M-V in C-PCM": 113.0}, {"member": "Si(OSiH₃)F₂–OSiH₃", "note": "Associative.", "ωB97M-V": 71.4, "PBE0-D3(BJ)": 70.8, "r²SCAN-D4": 60.3, "LC-ωPBE-D3(BJ)": 71.4, "CCSD(T)": 84.6, "ωB97M-V in C-PCM": 78.2}], "agreement": {"margin": 4.0, "all methods": {"on_each_member's_sign": {"agree": 2, "disagree": 0}, "on_each_pair's_order": {"agree": 1, "disagree": 0}}, "PBE0-D3(BJ) against ωB97M-V": {"on_each_member's_sign": {"agree": 2, "disagree": 0}, "on_each_pair's_order": {"agree": 1, "disagree": 0}, "mean_difference": -2.0, "mean_absolute_difference_as_percent_of_the_mean_size": 2.2, "mean_absolute_difference_in_changes_between_members_as_percent_of_their_mean_size": 6.8}, "r²SCAN-D4 against ωB97M-V": {"on_each_member's_sign": {"agree": 2, "disagree": 0}, "on_each_pair's_order": {"agree": 1, "disagree": 0}, "mean_difference": -11.5, "mean_absolute_difference_as_percent_of_the_mean_size": 12.5, "mean_absolute_difference_in_changes_between_members_as_percent_of_their_mean_size": 2.0}, "LC-ωPBE-D3(BJ) against ωB97M-V": {"on_each_member's_sign": {"agree": 2, "disagree": 0}, "on_each_pair's_order": {"agree": 1, "disagree": 0}, "mean_difference": -0.45, "mean_absolute_difference_as_percent_of_the_mean_size": 0.5, "mean_absolute_difference_in_changes_between_members_as_percent_of_their_mean_size": 2.2}, "CCSD(T) against ωB97M-V": {"on_each_member's_sign": {"agree": 2, "disagree": 0}, "on_each_pair's_order": {"agree": 1, "disagree": 0}, "mean_difference": 12.0, "mean_absolute_difference_as_percent_of_the_mean_size": 13.1, "mean_absolute_difference_in_changes_between_members_as_percent_of_their_mean_size": 5.9}, "ωB97M-V in C-PCM against ωB97M-V": {"on_each_member's_sign": {"agree": 2, "disagree": 0}, "on_each_pair's_order": {"agree": 1, "disagree": 0}, "mean_difference": 3.75, "mean_absolute_difference_as_percent_of_the_mean_size": 4.1, "mean_absolute_difference_in_changes_between_members_as_percent_of_their_mean_size": 14.9}}}, {"quantity": "the path's highest free energy above the separate reactants at 25 °C, in kJ/mol", "methods_and_checks": ["Each cluster is a free molecule, whose name gives the bond that breaks after a dash, or as atoms 1 and 2 of its SMILES, and one step's rate isn't a film's etch rate. The functionals' values are def2-TZVPD single points by PySCF 2.15.1, in SMD water unless another continuum is named, on B3LYP-D4's structures, which a learned potential proposed, and with B3LYP-D4's vibrations. Any CCSD(T) is Psi4 1.11's DLPNO, with MP2's correction to the basis limit and ωB97M-V's solvation. The separate reactants are the cluster alone, and the etchant with its waters, each at 1 mol/L but for water, which is pure. Every method's barrier is along the path whose top is the lowest found by ωB97M-V, though it may start from a minimum beside that path, and every method's highest free energy is on that same path, which needn't be the lowest by the other methods. These calculations missed their check against measurements. ωB97M-V's barriers are 13 kJ/mol (17%) off on average for molecules in water, and order 49 of 53 clearly different pairs rightly, but its differences are about as far off as the measured ones are large. Against films' etch rates it's 27 kJ/mol (30%) off for Si, Ge and their compounds, and 44 (54%) too low for metals' oxides. It orders only 24 of 35 clear pairs of films rightly, and wrongly makes nitride faster than silica in dilute HF, and Ge slower than Si in H₂O₂."], "members": [{"member": "Si(OSiH₃)(OH)₂–OSiH₃", "ωB97M-V": 112.3, "PBE0-D3(BJ)": 108.9, "r²SCAN-D4": 100.4, "LC-ωPBE-D3(BJ)": 111.4, "CCSD(T)": 123.1, "ωB97M-V in C-PCM": 113.0}, {"member": "Si(OSiH₃)F₂–OSiH₃", "ωB97M-V": 71.4, "PBE0-D3(BJ)": 70.8, "r²SCAN-D4": 60.3, "LC-ωPBE-D3(BJ)": 71.4, "CCSD(T)": 84.6, "ωB97M-V in C-PCM": 78.2}], "agreement": {"margin": 4.0, "all methods": {"on_each_member's_sign": {"agree": 2, "disagree": 0}, "on_each_pair's_order": {"agree": 1, "disagree": 0}}, "PBE0-D3(BJ) against ωB97M-V": {"on_each_member's_sign": {"agree": 2, "disagree": 0}, "on_each_pair's_order": {"agree": 1, "disagree": 0}, "mean_difference": -2.0, "mean_absolute_difference_as_percent_of_the_mean_size": 2.2, "mean_absolute_difference_in_changes_between_members_as_percent_of_their_mean_size": 6.8}, "r²SCAN-D4 against ωB97M-V": {"on_each_member's_sign": {"agree": 2, "disagree": 0}, "on_each_pair's_order": {"agree": 1, "disagree": 0}, "mean_difference": -11.5, "mean_absolute_difference_as_percent_of_the_mean_size": 12.5, "mean_absolute_difference_in_changes_between_members_as_percent_of_their_mean_size": 2.0}, "LC-ωPBE-D3(BJ) against ωB97M-V": {"on_each_member's_sign": {"agree": 2, "disagree": 0}, "on_each_pair's_order": {"agree": 1, "disagree": 0}, "mean_difference": -0.45, "mean_absolute_difference_as_percent_of_the_mean_size": 0.5, "mean_absolute_difference_in_changes_between_members_as_percent_of_their_mean_size": 2.2}, "CCSD(T) against ωB97M-V": {"on_each_member's_sign": {"agree": 2, "disagree": 0}, "on_each_pair's_order": {"agree": 1, "disagree": 0}, "mean_difference": 12.0, "mean_absolute_difference_as_percent_of_the_mean_size": 13.1, "mean_absolute_difference_in_changes_between_members_as_percent_of_their_mean_size": 5.9}, "ωB97M-V in C-PCM against ωB97M-V": {"on_each_member's_sign": {"agree": 2, "disagree": 0}, "on_each_pair's_order": {"agree": 1, "disagree": 0}, "mean_difference": 3.75, "mean_absolute_difference_as_percent_of_the_mean_size": 4.1, "mean_absolute_difference_in_changes_between_members_as_percent_of_their_mean_size": 14.9}}}, {"quantity": "the free energy of the whole reaction with the neutral reagent, between separate molecules with no explicit water at 25 °C, in kJ/mol", "methods_and_checks": ["Each cluster is a free molecule, whose name gives the bond that breaks after a dash, or as atoms 1 and 2 of its SMILES, and one step's rate isn't a film's etch rate. The functionals' values are def2-TZVPD single points by PySCF 2.15.1, in SMD water unless another continuum is named, on B3LYP-D4's structures, which a learned potential proposed, and with B3LYP-D4's vibrations. Any CCSD(T) is Psi4 1.11's DLPNO, with MP2's correction to the basis limit and ωB97M-V's solvation. The separate reactants are the cluster alone, and the etchant with its waters, each at 1 mol/L but for water, which is pure.", "Against eight measured equilibria, ωB97M-V's net reactions are 28 kJ/mol (109%) too favourable for the four in which HF replaces a borate's OH, and 6 (47%) off on average for the rest."], "members": [{"member": "Si(OSiH₃)(OH)₂–OSiH₃", "ωB97M-V": 6.2, "PBE0-D3(BJ)": 7.0, "r²SCAN-D4": 5.2, "LC-ωPBE-D3(BJ)": 8.9, "CCSD(T)": 8.4, "ωB97M-V in C-PCM": 6.6}, {"member": "Si(OSiH₃)F₂–OSiH₃", "ωB97M-V": 6.5, "PBE0-D3(BJ)": 7.6, "r²SCAN-D4": 5.5, "LC-ωPBE-D3(BJ)": 9.4, "CCSD(T)": 9.1, "ωB97M-V in C-PCM": 7.0}], "agreement": {"margin": 4.0, "all methods": {"on_each_member's_sign": {"agree": 2, "disagree": 0}, "on_each_pair's_order": {"agree": 0, "disagree": 0, "too_close_to_tell": 1}}, "PBE0-D3(BJ) against ωB97M-V": {"on_each_member's_sign": {"agree": 2, "disagree": 0}, "on_each_pair's_order": {"agree": 0, "disagree": 0, "too_close_to_tell": 1}, "mean_difference": 0.95, "mean_absolute_difference_as_percent_of_the_mean_size": 15.0, "mean_absolute_difference_in_changes_between_members_as_percent_of_their_mean_size": null}, "r²SCAN-D4 against ωB97M-V": {"on_each_member's_sign": {"agree": 2, "disagree": 0}, "on_each_pair's_order": {"agree": 0, "disagree": 0, "too_close_to_tell": 1}, "mean_difference": -1.0, "mean_absolute_difference_as_percent_of_the_mean_size": 15.7, "mean_absolute_difference_in_changes_between_members_as_percent_of_their_mean_size": null}, "LC-ωPBE-D3(BJ) against ωB97M-V": {"on_each_member's_sign": {"agree": 2, "disagree": 0}, "on_each_pair's_order": {"agree": 0, "disagree": 0, "too_close_to_tell": 1}, "mean_difference": 2.8, "mean_absolute_difference_as_percent_of_the_mean_size": 44.1, "mean_absolute_difference_in_changes_between_members_as_percent_of_their_mean_size": null}, "CCSD(T) against ωB97M-V": {"on_each_member's_sign": {"agree": 2, "disagree": 0}, "on_each_pair's_order": {"agree": 0, "disagree": 0, "too_close_to_tell": 1}, "mean_difference": 2.4, "mean_absolute_difference_as_percent_of_the_mean_size": 37.8, "mean_absolute_difference_in_changes_between_members_as_percent_of_their_mean_size": null}, "ωB97M-V in C-PCM against ωB97M-V": {"on_each_member's_sign": {"agree": 2, "disagree": 0}, "on_each_pair's_order": {"agree": 0, "disagree": 0, "too_close_to_tell": 1}, "mean_difference": 0.45, "mean_absolute_difference_as_percent_of_the_mean_size": 7.1, "mean_absolute_difference_in_changes_between_members_as_percent_of_their_mean_size": null}}}]}